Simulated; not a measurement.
{"formula": "Fe3Ni2Pd", "space_group": "Cmmm", "property": "electric field gradients and quadrupole couplings", "method": {"name": "r²SCAN", "program": "our DFT code", "known_error": "In our tests on 74 crystals, none a known magnet or with a U, 83 quadrupole couplings lay typically 10% from the measured ones, but small ones can be far off, and in four salts with nearly degenerate d orbitals Fe's Mössbauer splittings were mostly 1.6 to 3 times too large."}, "notes": ["The gradients are for atoms at rest. Vzz is the tensor's principal value of largest size. A coupling is the size of eQVzz/h, for the isotope's tabulated quadrupole moment Q (Stone, IAEA, INDC(NDS)-0833, 2021). A site's number counts its element's sites in the structure's order.", "The gradient at Pd is what is left of large parts that cancel. In our repeats of gradients over 0.3 × 10²¹ V/m² that passed our other checks, our DFT code's and VASP's sizes differed by over a quarter at 3 of 36 sites of Pd and 12 of 55 of Pt.", "The gradient at Ni is less sure than the known error says. In our repeats of gradients over 0.3 × 10²¹ V/m² that passed our other checks, our DFT code's and VASP's sizes differed by over a quarter at 17 of 48 sites of Ni and 12 of 44 of Ir, against 4% of all others.", "The gradients are those of the magnetic state, whose order, uneven filling of the orbitals or slight distortion can give a site a gradient or an asymmetry that the structure's symmetry forbids. Where it makes a site's atoms differ, the largest is given. An NQR line leaves out the hyperfine field of that order, which would split it.", "The remaining notes are on the crystal's structure and ground state.", "r²SCAN puts the magnetic metals Cr, Fe and Co too low in energy beside many of their compounds, so one that has been made can seem unstable, most of all where that element is among its competing phases.", "r²SCAN can give a metal moments that are too large, or that the real one lacks, and can choose the wrong order."], "caution": "Some of these results are doubtful; see the notes after them.", "structure": {"cell": {"a": 3.652, "b": 10.821, "c": 3.652}, "sites": [["Fe", "2a", 0, 0, 0], ["Fe", "4i", 0, 0.3276, 0], ["Ni", "4j", 0, 0.1703, 0.5], ["Pd", "2c", 0.5, 0, 0.5]], "relaxed_in": "r²SCAN", "starting_structure": "a calculated one from the Alexandria database"}, "values": {"sites": {"Fe1": {"Vzz_1e21_V_per_m2": 2.17, "asymmetry": 0.52}, "Fe2": {"Vzz_1e21_V_per_m2": 3.48, "asymmetry": 0.19}, "Ni": {"Vzz_1e21_V_per_m2": -0.22, "asymmetry": 0.33, "Vzz_axis": "along c", "isotope": "61Ni", "quadrupole_coupling_size_MHz": 0.848, "highest_NQR_line_MHz": 0.431}, "Pd": {"Vzz_1e21_V_per_m2": 0.41, "asymmetry": 0.67, "isotope": "105Pd", "quadrupole_coupling_size_MHz": 6.48, "highest_NQR_line_MHz": 1.81}}}, "ground_state": {"method": "r²SCAN", "program": "our DFT code", "energy_above_hull_meV_per_atom": 25, "magnetic_order": "ferromagnetic"}, "notes_on_the_results": {"notes": ["At Ni, a coarser mesh of k-points changes the gradient by 9%.", "By Löwdin's projections, Ni's d orbitals hold 8.82 electrons, and dxy + dx²−y² − (dxz + dyz)/2 − dz² is −0.01, with z along the axis of Vzz. These counts move charge from anions to cations, so they compare only between sites with like neighbours, and to about 0.03 electron. A positive imbalance makes Vzz more positive, but uneven p orbitals, which aren't counted, often outweigh it.", "At Fe1, Fe2 and Pd, a coarser mesh of k-points may change the gradient by up to a quarter, or by 0.04 × 10²¹ V/m² where it is small."]}, "run_times": {"this_property": ["Our DFT code, r²SCAN single point with electric field gradients, 2 runs (6 atoms, spin-polarised): 48 s (2,700 k-points) and 94 s (5,346 k-points) on 16 vCPUs (AMD EPYC).", "Our DFT code, r²SCAN single point (6 atoms, 1,200 k-points, spin-polarised): 1.8 min on 4 vCPUs (AMD EPYC).", "Together these used 45 vCPU-minutes."]}}